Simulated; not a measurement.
{"title": "FNO breaking the Si–N back bond (to *NH) of (*N)₂(*NH)SiF, on β-Si₃N₄(0001) with 6.0 NH₂ and 6.0 NH per nm²", "sort": "cleavage of a back bond", "process": "chemical etching, by neutral molecules or atoms in a vacuum, with no ions, light or solvent", "equation": "(*N)₂(*NH)SiF + FNO(g) → (*N)₂SiF₂ + *NH(NO)", "notation": "A star marks an atom that is bound to the rest of the solid, a dot a dangling bond, and (g) one molecule or atom in the gas.", "surface": "β-Si₃N₄(0001) with 6.0 NH₂ and 6.0 NH per nm². On the reacting Si atom, F took the place of NH₂.", "molecules": ["FNO, nitrosyl fluoride"], "series": [{"series": "A molecule breaks one of a surface atom's bonds (the proton's relay: none; the surface: β-Si₃N₄(0001) with 6.0 NH₂ and 6.0 NH per nm²; the site: 1; the bond: to *NH (a back bond); the atom's end groups: F; the atom's bonds to the solid: 3)", "what_changes": "the etchant", "here": "FNO"}, {"series": "A molecule breaks one of a surface atom's bonds (the etchant: FNO; the proton's relay: none; the atom's end groups: F; the atom's bonds to the solid: 3; the kind of bond: one to the solid)", "what_changes": "the surface and its site, and where an atom has unlike bonds the one that breaks", "here": "β-Si₃N₄(0001) with 6.0 NH₂ and 6.0 NH per nm²; site 1; (*N)₂(*NH)SiF; bond to *NH (a back bond)"}, {"series": "A molecule breaks one of a surface atom's bonds (the etchant: FNO; the proton's relay: none; the surface: β-Si₃N₄(0001) with 6.0 NH₂ and 6.0 NH per nm²; the site: 1; the atom's end groups at first: F; the kind of bond: one to the solid; the earlier steps' gas: HF)", "what_changes": "the number of earlier steps on that atom", "here": "0, (*N)₂(*NH)SiF, bond to *NH (a back bond)"}], "method": {"slab": "The slab was cut from the bulk crystal, with five atomic planes. Its lowest layers are held at the bulk's places, and their cut bonds are capped with H. Its top was annealed with the learned potential PET-MAD-S 1.6, and r²SCAN+rVV10 then chose among several forms. For this record DFT relaxed all but the 60 held atoms of the slab's 157 (Si₄₅N₆₈H₄₃F), in a periodic cell of 13.16 by 13.16 Å at 120° (1.50 nm²) that is 25 Å high.", "dft": "Plane-wave PAW DFT, with a cutoff of 570 eV (around which the plane waves fade out), the Γ point alone, Gaussian smearing of 0.01 eV and a dipole correction. Each gas is one molecule in a box, at the same cutoff. Structures were converged on r²SCAN+rVV10's own forces, to 0.03 eV/Å unless a doubt says otherwise, by our optimiser, in which a learned potential only chooses the next point. Each energy is then a single point with a search for lower electronic states, magnetic ones included. The values in HSE06-D3(BJ), rev-vdW-DF2 and RPBE are such single points on r²SCAN+rVV10's structures, and not those methods' own minima or saddles. RPBE has no dispersion term, so can put a state that dispersion binds, as it does a large adsorbed molecule, far too high.", "search": "Paths were searched with the potential PET-MAD (PET-MAD-S 1.6, learned from r²SCAN without spin), with D3(BJ) added. From 1 choice of reacting atoms it relaxed 158 poses with the bonds half made, tried to climb from 8 of them to saddles, and drove the bonds from 16 other starts, and found 11 paths, repeats included. 3 of the lowest paths were then tried in DFT. The record gives one that runs downhill from the gas if there is one, and otherwise the lowest, preferring those without side reactions. Each saddle has a negative curvature in DFT, and was followed down on both sides. A lower path, or another reaction altogether, may exist. Any barrier between the gas and the path's start wasn't searched for in DFT. Beside those counts, a second search from 24 new starts, with another learned potential, offered DFT no further path. Paths that begin after some other reaction were refused. That was so for 9 of the first search's tries, so another reaction may come first. The lowest product was also sought by a second search, from new starts.", "clusters": "A value “on a cluster” is the slab's in HSE06-D3(BJ), plus the named method's less HSE06-D3(BJ)'s on H8F2N4OSi2, which is cut from each structure around the reacting atoms, with H on its 7 cut bonds. A gas is its own cluster. Those runs are the DFT code's, all-electron and scalar-relativistic, with the functionals in x2c-TZVPPall with added diffuse functions, and with no counterpoise correction. CCSD(T) is on restricted Hartree–Fock orbitals, with a frozen core and frozen natural orbitals, in x2c-TZVPPall, and MP2 adds the step to x2c-QZVPPall with diffuse functions, without extrapolating. Whatever the cluster leaves out, such as most of a molecule's binding by dispersion, stays the hybrid's. As a test of the cut, the change from r²SCAN+rVV10 to HSE06-D3(BJ) in the barrier differs by 0.02 eV between cluster and slab, or 1% of that value.", "zero_point_terms": "They are harmonic, from the vibrations of 10 atoms at and around the reacting bonds, with all the others held.", "warnings": "The optimiser's points go through the program's interface for dynamics, which can warn of a trajectory's energy whenever the search jumps to an unrelated structure. A real change of electronic state at a given structure shows against its single point, and is then listed as a doubt."}, "known_errors": ["Where 17 saddles from the same search were set against experiments, mostly for small molecules on silicon and metals, r²SCAN+rVV10's energy from the gas was off by 0.38 eV on average (70% of their mean size), and too low in 16. Against seven measured activation energies of eliminations from silanes, halodisilanes and germanes in the gas, r²SCAN+rVV10 with zero-point terms was off by 0.18 eV on average (8%), and missed our mark on the changes between like reactions (0.28 eV off, or about 100% of their mean size). On those molecules ωB97M-V (7%) and CCSD(T) (5%) met our marks. The highest step of one atom's removal didn't predict the measured activation energies of eight whole etches of Si and SiO₂, and missed our mark. Three of those, all by halogens or their atoms, had a stage for which no path to a stable product was found, and the other five were off by 0.8 eV on average (about 80%).", "In a random 44 steps with a whole barrier, a harder search from another seed moved that by a mean 0.04 eV (3%), and lowered no highest saddle by over 0.05 eV, but in two it found only a barrier 0.3 or 0.5 eV (5 or 48%) higher. Of eight with a partial or stray path, it lowered one by 1.05 eV (75% of those barriers' mean). Of 11 with no barrier, it gave a saddle in one. ", "Energies are electronic ones, extrapolated to no smearing, with no zero-point, thermal or entropy terms and no spin–orbit coupling. They hold for this slab and coverage, and the slab's size wasn't varied for this case."], "doubts": ["In this step both of the molecule's halves form new bonds. A step in which one atom is taken and the rest escapes as a radical wasn't searched, and may be easier.", "The crystal's own narrow channels run straight through the slab, to its held back."], "reacting_bonds": {"mechanism_searched": "The reacting Si atom gains F, and the N atom from which it parts gains NO.", "site_and_mechanism": "directly", "bonds_to_form": ["Si85–F158", "N99–N159"], "bonds_to_break": ["F158–N159", "Si85–N99"]}, "outcome": "Two saddles were found on the path.", "values": [{"quantity": "barrier", "definition": "The energy of saddle 2 less that of the path's start. It's the path's largest rise from a minimum to a later saddle. Each method takes its own largest such value, among the sound states that it calculated, so in ωB97M-V on a cluster it's from the path's start to saddle 1.", "eV": {"r²SCAN+rVV10": 1.41, "CCSD(T) on a cluster": 1.37, "HSE06-D3(BJ)": 1.37, "rev-vdW-DF2": 1.49, "RPBE": 2.0, "ωB97M-V on a cluster": 1.61}, "agreement": "The slab's 3 methods with dispersion span 0.12 eV, or 9% of r²SCAN+rVV10's value.", "zero_point_term_to_add_eV": {"r²SCAN+rVV10": 0.02}}, {"quantity": "saddle's energy from the gas", "definition": "The energy of saddle 2 less that of the reactants apart. It's negative where the saddle lies below the gas's level. Each method takes its own largest such value, among the sound states that it calculated, so in ωB97M-V on a cluster it's from the reactants apart to saddle 1.", "eV": {"r²SCAN+rVV10": 1.04, "CCSD(T) on a cluster": 1.18, "HSE06-D3(BJ)": 1.25, "rev-vdW-DF2": 1.19, "RPBE": 2.17, "ωB97M-V on a cluster": 1.48}, "agreement": "The slab's 3 methods with dispersion agree on the sign, and span 0.21 eV, or 20% of r²SCAN+rVV10's value. RPBE, without dispersion, has the same sign as r²SCAN+rVV10.", "zero_point_term_to_add_eV": {"r²SCAN+rVV10": 0.05}}, {"quantity": "reverse barrier", "definition": "The energy of saddle 2 less that of the path's end. It's the largest such rise on the way back from the path's end. Each method takes its own largest such value, among the sound states that it calculated, so in ωB97M-V on a cluster it's from the path's end to saddle 1.", "eV": {"r²SCAN+rVV10": 0.36, "CCSD(T) on a cluster": 0.37, "HSE06-D3(BJ)": 0.49, "rev-vdW-DF2": 0.3, "RPBE": 0.33, "ωB97M-V on a cluster": 0.67}, "agreement": "The slab's 3 methods with dispersion span 0.19 eV, or 53% of r²SCAN+rVV10's value.", "zero_point_term_to_add_eV": {"r²SCAN+rVV10": -0.04}}, {"quantity": "largest rise", "definition": "Each method's own largest rise from one state to a later one, between the reactants and the products, among the states that it calculated. In r²SCAN+rVV10 it's from the path's start to saddle 2.", "eV": {"r²SCAN+rVV10": 1.41, "CCSD(T) on a cluster": 1.37, "HSE06-D3(BJ)": 1.37, "rev-vdW-DF2": 1.49, "RPBE": 2.17, "ωB97M-V on a cluster": 1.61}, "agreement": "The slab's 3 methods with dispersion span 0.12 eV, or 9% of r²SCAN+rVV10's value.", "zero_point_term_to_add_eV": {"r²SCAN+rVV10": 0.02}}, {"quantity": "adsorption energy", "definition": "The energy of the path's start less that of the reactants apart. It's negative where the gas binds, before it reacts. Only places near the reacting sites were searched.", "eV": {"r²SCAN+rVV10": -0.37, "CCSD(T) on a cluster": -0.19, "HSE06-D3(BJ)": -0.12, "rev-vdW-DF2": -0.29, "RPBE": 0.17, "ωB97M-V on a cluster": -0.13}, "agreement": "The slab's 3 methods with dispersion agree on the sign, and span 0.25 eV, or 68% of r²SCAN+rVV10's value. RPBE, without dispersion, has the opposite sign to r²SCAN+rVV10.", "zero_point_term_to_add_eV": {"r²SCAN+rVV10": 0.03}}, {"quantity": "reaction energy", "definition": "The energy of the path's end less that of the reactants apart. It's negative where the step releases energy. The product is the minimum in which this path ends, and may not be the lowest.", "eV": {"r²SCAN+rVV10": 0.68, "CCSD(T) on a cluster": 0.81, "HSE06-D3(BJ)": 0.76, "rev-vdW-DF2": 0.89, "RPBE": 1.85, "ωB97M-V on a cluster": 0.81}, "agreement": "The slab's 3 methods with dispersion agree on the sign, and span 0.21 eV, or 31% of r²SCAN+rVV10's value. RPBE, without dispersion, has the same sign as r²SCAN+rVV10.", "zero_point_term_to_add_eV": {"r²SCAN+rVV10": 0.09}}], "rate_constants": {"about": "log₁₀ of rates in s⁻¹ over one saddle at one site, by harmonic transition-state theory. Each takes its method's energies, and r²SCAN+rVV10's quantum vibrations of the atoms that the zero-point terms cover, with those under 50 cm⁻¹ raised to that. The spread is that of the methods with dispersion. It isn't the whole error, since tunnelling, other paths, anharmonic motion and the other atoms' entropy are left out. None is given where a barrier is too low for the theory, or from a molecule that the method binds by under 3kT. They haven't been checked against measurements, and aren't rates of growth or etching.", "tables": [{"of": "From the gas over saddle 2. It's for a free site and an ideal gas at 1 Torr, and holds while adsorbed molecules mostly desorb again. None is given where they would mostly fill the site. In ωB97M-V on a cluster another of the path's rises is larger, so there the step can be slower than this.", "rates": [{"celsius": 25, "log10_per_second": {"CCSD(T) on a cluster": -21.0, "HSE06-D3(BJ)": -22.1, "rev-vdW-DF2": -21.2, "RPBE": -37.7, "ωB97M-V on a cluster": -21.7}, "spread_in_decades": 3.5}, {"celsius": 250, "log10_per_second": {"r²SCAN+rVV10": -10.6, "CCSD(T) on a cluster": -12.0, "HSE06-D3(BJ)": -12.6, "rev-vdW-DF2": -12.1, "RPBE": -21.5, "ωB97M-V on a cluster": -12.4}, "spread_in_decades": 2.0}, {"celsius": 600, "log10_per_second": {"r²SCAN+rVV10": -6.2, "CCSD(T) on a cluster": -7.0, "HSE06-D3(BJ)": -7.4, "rev-vdW-DF2": -7.1, "RPBE": -12.7, "ωB97M-V on a cluster": -7.3}, "spread_in_decades": 1.2}]}, {"of": "From the path's start over saddle 2. The molecule can desorb instead, so this doesn't rank gases by how readily they react. In ωB97M-V on a cluster another of the path's rises is larger, so there the step can be slower than this.", "rates": [{"celsius": 25, "log10_per_second": {"CCSD(T) on a cluster": -12.2, "HSE06-D3(BJ)": -12.3, "rev-vdW-DF2": -14.2, "RPBE": null, "ωB97M-V on a cluster": -12.0}, "spread_in_decades": 2.2}, {"celsius": 250, "log10_per_second": {"r²SCAN+rVV10": -2.7, "CCSD(T) on a cluster": -2.3, "HSE06-D3(BJ)": null, "rev-vdW-DF2": -3.5, "RPBE": null, "ωB97M-V on a cluster": null}}, {"celsius": 600, "log10_per_second": {"r²SCAN+rVV10": 2.7, "CCSD(T) on a cluster": null, "HSE06-D3(BJ)": null, "rev-vdW-DF2": 2.2, "RPBE": null, "ωB97M-V on a cluster": null}}]}, {"of": "Backwards from the path's end over saddle 2. In ωB97M-V on a cluster another of the path's rises is larger, so there the step can be slower than this.", "rates": [{"celsius": 25, "log10_per_second": {"HSE06-D3(BJ)": 4.7, "rev-vdW-DF2": 7.9, "RPBE": 7.5, "ωB97M-V on a cluster": 5.9}, "spread_in_decades": 3.2}, {"celsius": 250, "log10_per_second": {"r²SCAN+rVV10": 9.3, "CCSD(T) on a cluster": 9.2, "HSE06-D3(BJ)": 8.0, "rev-vdW-DF2": 9.9, "RPBE": 9.7, "ωB97M-V on a cluster": 8.8}, "spread_in_decades": 1.9}, {"celsius": 600, "log10_per_second": {"r²SCAN+rVV10": 10.6, "CCSD(T) on a cluster": 10.6, "HSE06-D3(BJ)": 9.9, "rev-vdW-DF2": 11.0, "RPBE": 10.8, "ωB97M-V on a cluster": 10.3}, "spread_in_decades": 1.1}]}]}, "notes": ["A separate search over sites and conformers found no product of this equation alone that lies more than 0.05 eV below this path's.", "CCSD(T) on a cluster gave no energy for saddle 1. the amplitudes didn't converge in 300 cycles. Last update norm: 7.240e-2, estimated energy error: 1.087e2 eV, estimated distance from the root: 9.5e1; try again with more diis_vectors, another seed or no energy_tolerance, or loosen the tolerance if it's below 1 meV"], "states": {"about": "All of these are r²SCAN+rVV10's, unless a key names another method. An atom's number is its place in the cell, and a bonded neighbour is any atom within about 1.3 times the sum of the covalent radii, which at a saddle can be a mere contact. Energies count from the surface before the step, with any arriving gas far away. An imaginary wavenumber is from DFT's curvature along a direction that the optimiser's model gave, so its size is a lower limit. Stiff vibrations are the harmonic ones above 1300 cm⁻¹, of the atoms around the reacting bonds alone. A slab's gap and edges are those of the whole thin slab at its k-points, surface states and underside included, so they aren't the material's own. Where a molecule has no bound empty level, its LUMO is a state of its box. The dipole is the whole cell's, and is positive where its positive end is on top.", "in_order": [{"state": "the surface before the step", "is": "a minimum", "lengths_Å": {"Si85–N99": 1.7}, "stiff_vibrations_per_cm": [3405], "bonded_neighbours_Å": {"Si85": "F157 1.61, N99 1.70, N94 1.71, N79 1.72", "N99": "H132 1.02, Si85 1.70, Si72 1.72"}, "bader_charges_e": {"Si85": 3.26, "N99": -2.03}, "gap_eV": {"r²SCAN+rVV10": 3.89, "HSE06-D3(BJ)": 4.37}, "band_edges_from_the_vacuum_eV": {"r²SCAN+rVV10": {"highest_filled": -4.42, "lowest_empty": -0.54}, "HSE06-D3(BJ)": {"highest_filled": -5.02, "lowest_empty": -0.65}}, "dipole_e_Å": 0.61, "angles_deg": {"Si85–N99–Si72": 126}}, {"state": "the arriving gas", "is": "a molecule of NOF", "lengths_Å": {"F158–N159": 1.54}, "stiff_vibrations_per_cm": [1940], "bonded_neighbours_Å": {"F158": "N159 1.54", "N159": "O160 1.13, F158 1.54"}, "bader_charges_e": {"F158": -0.39, "N159": 0.81}, "homo_lumo_gap_eV": {"r²SCAN+rVV10": 4.05, "HSE06-D3(BJ)": 5.61}}, {"state": "the path's start", "is": "a minimum", "energy_eV": -0.37, "lengths_Å": {"Si85–F158": 3.68, "N99–N159": 3.28, "F158–N159": 1.66, "Si85–N99": 1.69}, "stiff_vibrations_per_cm": [1916, 3527], "bonded_neighbours_Å": {"Si85": "F157 1.61, N99 1.69, N94 1.71, N79 1.72", "N99": "H132 1.01, Si85 1.69, Si72 1.72", "F158": "N159 1.66", "N159": "O160 1.12, F158 1.66"}, "bader_charges_e": {"Si85": 3.26, "N99": -2.02, "F158": -0.49, "N159": 0.77, "sum over the atoms from the gas": -0.17}, "gap_eV": {"r²SCAN+rVV10": 1.13, "HSE06-D3(BJ)": 2.16}, "dipole_e_Å": 0.33}, {"state": "saddle 1", "is": "a saddle", "energy_eV": 0.47, "lengths_Å": {"Si85–F158": 1.79, "N99–N159": 2.93, "F158–N159": 2.52, "Si85–N99": 1.72}, "angles_deg": {"N159–F158–Si85": 113, "N99–Si85–F158": 84, "F158–N159–N99": 50, "Si85–N99–N159": 99}, "imaginary_wavenumber_per_cm": 89, "stiff_vibrations_per_cm": [1864, 3551], "bonded_neighbours_Å": {"Si85": "F157 1.65, F158 1.79, N99 1.72, N94 1.74, N79 1.90", "N99": "H132 1.01, Si72 1.69, Si85 1.72", "F158": "Si85 1.79", "N159": "O160 1.13"}, "bader_charges_e": {"Si85": 3.29, "N99": -1.98, "F158": -0.86, "N159": 0.66, "sum over the atoms from the gas": -0.62}, "gap_eV": {"r²SCAN+rVV10": 0.17, "HSE06-D3(BJ)": 1.03}, "dipole_e_Å": 0.61}, {"state": "intermediate 1", "is": "a minimum", "energy_eV": 0.44, "lengths_Å": {"Si85–F158": 1.74, "N99–N159": 2.66, "F158–N159": 2.81, "Si85–N99": 1.75}}, {"state": "saddle 2", "is": "a saddle", "energy_eV": 1.04, "lengths_Å": {"Si85–F158": 1.67, "N99–N159": 1.52, "F158–N159": 2.83, "Si85–N99": 2.08}, "angles_deg": {"N159–F158–Si85": 80, "N99–Si85–F158": 74, "F158–N159–N99": 54, "Si85–N99–N159": 114}, "imaginary_wavenumber_per_cm": 131, "stiff_vibrations_per_cm": [1320, 1620, 3254], "bonded_neighbours_Å": {"Si85": "F157 1.66, F158 1.67, N94 1.72, N79 1.79, N99 2.08", "N99": "H132 1.03, N159 1.52, Si72 1.77, Si85 2.08", "F158": "Si85 1.67", "N159": "O160 1.18, N99 1.52"}, "bader_charges_e": {"Si85": 3.27, "N99": -1.32, "F158": -0.87, "N159": 0.37, "sum over the atoms from the gas": -0.99}, "gap_eV": {"r²SCAN+rVV10": 1.45, "HSE06-D3(BJ)": 2.54}, "dipole_e_Å": 0.27}, {"state": "the path's end", "is": "a minimum", "energy_eV": 0.68, "lengths_Å": {"Si85–F158": 1.63, "N99–N159": 1.33, "F158–N159": 3.4, "Si85–N99": 3.12}, "stiff_vibrations_per_cm": [1410, 1515, 3460], "bonded_neighbours_Å": {"Si85": "F157 1.61, F158 1.63, N94 1.70, N79 1.72", "N99": "H132 1.01, N159 1.33, Si72 1.79", "F158": "Si85 1.63", "N159": "O160 1.23, N99 1.33"}, "bader_charges_e": {"Si85": 3.27, "N99": -1.08, "F158": -0.87, "N159": 0.28, "sum over the atoms from the gas": -1.17}, "gap_eV": {"r²SCAN+rVV10": 2.58, "HSE06-D3(BJ)": 3.79}, "dipole_e_Å": 0.17}]}, "structures": {"about": "Positions in Å of the reacting groups and the atoms that hold them, with the vacuum along +z. The minima and saddles are r²SCAN+rVV10's. The slab is periodic in its plane, so two bonded atoms may be printed a cell apart.", "the path's start": "Si72 -1.16 2.40 11.56; N79 1.98 1.40 11.54; Si85 1.54 2.24 12.97; N94 2.18 3.81 13.18; N99 -0.14 2.38 12.95; H132 -0.52 2.94 13.70; F157 2.05 1.40 14.25; F158 -0.39 2.82 16.05; N159 -1.60 3.82 15.51; O160 -1.99 4.41 16.39", "saddle 1": "Si72 -1.16 2.38 11.52; N79 1.95 1.43 11.63; Si85 1.49 2.22 13.29; N94 2.23 3.80 13.17; N99 -0.17 2.34 12.89; H132 -0.73 2.60 13.68; F157 2.53 1.21 14.09; F158 0.91 2.54 14.96; N159 -1.06 4.11 15.04; O160 -1.09 4.13 16.17", "saddle 2": "Si72 -1.24 2.41 11.46; N79 1.87 1.39 11.65; Si85 1.70 2.11 13.28; N94 2.20 3.75 13.25; N99 -0.33 2.44 12.97; H132 -0.67 1.64 13.52; F157 2.95 1.25 13.95; F158 0.95 1.73 14.73; N159 -0.90 3.62 13.73; O160 -1.35 3.35 14.79", "the path's end": "Si72 -1.33 2.48 11.53; N79 2.00 1.36 11.62; Si85 2.12 1.98 13.22; N94 2.24 3.68 13.23; N99 -0.90 2.77 13.24; H132 -0.35 2.14 13.81; F157 3.18 1.22 14.17; F158 0.93 1.37 14.14; N159 -1.70 3.50 14.00; O160 -1.55 3.33 15.21"}, "run_times": ["r²SCAN+rVV10 relaxation, with the learned potential PET-MAD choosing the steps, 9 runs (157 to 160 atoms): 33 to 336 s each on 16 vCPUs (AMD EPYC, AMD EPYC 9755, Intel Xeon, Intel Xeon 6975P-C).", "r²SCAN+rVV10 single point, with a search for lower electronic states, 14 runs (157 to 160 atoms): 53 to 254 s each on 16 vCPUs (AMD EPYC, Intel Xeon).", "search for the lowest product with the learned potential PET-MAD and D3(BJ), 2 runs (160 atoms): 668 to 907 s each on 16 vCPUs (AMD EPYC, Intel Xeon).", "search for the step's paths with the learned potential PET-MAD and D3(BJ) (160 atoms): 4,651 s on 16 vCPUs (AMD EPYC).", "starts for a second search with the learned potential PET-MAD and D3(BJ) (160 atoms): 357 s on 8 vCPUs (Intel Xeon).", "searches for saddles and their ends with a learned potential, and not DFT (160 atoms): 228 s on one shared H100.", "r²SCAN+rVV10 relaxation of a molecule in the DFT code, with the learned potential PET-MAD choosing the steps (3 atoms): 26 s on 8 vCPUs (AMD EPYC).", "r²SCAN+rVV10 single point of a molecule in the DFT code, with a search for lower electronic states (3 atoms): 22 s on 8 vCPUs (AMD EPYC).", "r²SCAN+rVV10 search for saddles and their ends in the DFT code, with the learned potential PET-MAD choosing the steps (160 atoms): 2,089 s on 16 vCPUs (AMD EPYC 9755).", "first guesses at the step's saddles with the learned potential PET-MAD and D3(BJ) (160 atoms): 716 s on 16 vCPUs (AMD EPYC).", "relaxations with a learned potential, and not DFT (160 atoms): 53 s on one shared H100.", "checks of the proposed structures with the learned potential PET-MAD and D3(BJ) (160 atoms): 21 s on 8 vCPUs (Intel Xeon).", "rev-vdW-DF2 single point of a molecule in the DFT code, with a search for lower electronic states (3 atoms): 15 s on 8 vCPUs (AMD EPYC).", "RPBE single point of a molecule in the DFT code, with a search for lower electronic states (3 atoms): 7 s on 8 vCPUs (AMD EPYC).", "HSE06-D3(BJ) single point of a molecule in the DFT code, with a search for lower electronic states (3 atoms): 19 s on 8 vCPUs (AMD EPYC).", "rev-vdW-DF2 single point, with a search for lower electronic states (157 atoms): 33 s on 16 vCPUs (AMD EPYC).", "RPBE single point, with a search for lower electronic states (157 atoms): 29 s on 16 vCPUs (AMD EPYC).", "HSE06-D3(BJ) single point, with a search for lower electronic states (157 atoms): 17 s on one H200.", "rev-vdW-DF2 single points on 4 structures in the DFT code, with a search for lower electronic states (160 atoms): 427 s on 16 vCPUs (Intel Xeon).", "RPBE single points on 4 structures in the DFT code, with a search for lower electronic states (160 atoms): 168 s on 16 vCPUs (Intel Xeon).", "HSE06-D3(BJ) single points on 4 structures in the DFT code, with a search for lower electronic states (160 atoms): 1,944 s on 16 vCPUs (AMD EPYC 9755).", "r²SCAN+rVV10 force constants by finite differences in the DFT code, 5 runs (157 to 160 atoms): 284 to 921 s each on 16 vCPUs (AMD EPYC, Intel Xeon).", "r²SCAN+rVV10 force constants by finite differences in the DFT code (3 atoms): 52 s on 8 vCPUs (AMD EPYC).", "single points of a molecule or a capped cluster in HSE06-D3(BJ), ωB97M-V, r²SCAN+rVV10, in a triple-zeta basis, in the DFT code, 6 runs (3 to 17 atoms): 3 to 49 s each on 8 vCPUs (AMD EPYC, Intel Xeon).", "CCSD(T) of a molecule or a capped cluster in a triple-zeta basis, with MP2 in a quadruple-zeta one, in the DFT code, 5 runs (14 to 17 atoms): 20 to 664 s each on 16 vCPUs (AMD EPYC, Intel Xeon).", "CCSD(T) of a molecule or a capped cluster in a triple-zeta basis, with MP2 in a quadruple-zeta one, in the DFT code (3 atoms): 5 s on 8 vCPUs (AMD EPYC)."]}